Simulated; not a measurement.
{"material": "amorphous Sc₀.₆Mg₀.₄O₁.₃ on 4H-SiC", "family": "amorphous insulators on GaN and silicon carbide", "design": {"channel": "4H-SiC", "host": "Sc", "guest": "Mg", "share": 0.4, "nitrogen": 0}, "what": "band alignment of amorphous Sc₀.₆Mg₀.₄O₁.₃ on 4H-SiC(0001)", "method": "The line-up is the mean of 10 stacks in r²SCAN, and the insulator's edges are the median of 6 vibrating cells in dielectric-dependent PBE0. All were quenched with the learned potential PET-MAD. The channel's edges are HSE06's, with spin–orbit coupling. The code is our DFT code, but for the channel's lattice and spin–orbit shift and the permittivity, which are VASP's. The interfaces are abrupt, with no interlayer. A stack has a gap if r²SCAN gives it over 0.3 eV at its one k-point. The others are averaged in, and the barriers are unsound if they are the majority. The optical permittivity is from r²SCAN in VASP.", "check_against_measurements": {"summary": "Barriers for holes were compared with 18 photoemission values from three groups, mostly of simple oxides on GaN. A change of insulator within one group's values was 0.63 eV off, against 1.03 eV for predicting no change, but among the metal oxides alone it was hardly better than predicting no change. Barriers for electrons failed the same check (1.6 eV off, no better than no change), and oxynitrides, the interface's own dipole and the other properties are unchecked.", "properties": {"barrier for holes": {"bar": "missed, with an error in a change of 0.63 eV, where 0.5 was allowed and predicting no change gives 1.03", "least_change_taken_as_resolved": "0.65 eV"}}, "failed": {"barrier for electrons": "an error in a change of 1.63 eV, against a bar of 0.50 and 1.60 for predicting no change"}}, "known_limit": "Against 12 measured cases on GaN and SiC, ten of this method's conduction edges were within about 0.8 eV, as often high as low. MgO's was about 3 eV too low, and that of an oxide of Al and Ti 1.5 eV too high. So a change in the barrier for electrons between insulators was no better than predicting none.", "caveats": ["By our own rule, a cell is partly crystallised if its cations' strongest Bragg peak is over half a perfect crystal's. Glassy ones have 0.15 to 0.4 of it, and some lie between.", "The hybrid's gaps of these glasses can miss those of real films by about 2 eV either way. Silica's is 9.9 eV against a measured 8.9 (Afanas'ev and Stesmans, 2000), and MgO's barriers on GaN are 2.3 eV for holes and 0.1 for electrons, against a measured 1.2 and 2.8 (Supardan and colleagues, 2019)."], "percent_of_stacks_with_a_gap": 100.0, "channel_gap_ev": 3.137, "values": {"electron_barrier_ev": 0.695, "hole_barrier_ev": 2.221, "insulator_gap_ev": 6.053, "density_g_cm3": 3.403, "optical_permittivity": 3.7}, "standard_errors_of_sampling": {"electron_barrier_ev": 0.101, "hole_barrier_ev": 0.088, "insulator_gap_ev": 0.061, "density_g_cm3": 0.012, "optical_permittivity": 0.01}, "partly_crystallised_but_counted_with_the_rest": {"stacks": "1 of 10", "cells_of_the_glass": "1 of 6"}, "definitions": "The barrier for holes is the channel's valence edge less the insulator's, and that for electrons is the insulator's conduction edge less the channel's. By our own rule, the glass's valence edge passes over one filled level for every 20 anions, which in oxides usually puts it 0.2 to 0.7 eV under the highest, and with nitrogen can put it further. Its conduction edge passes over up to as many empty levels that are spread over fewer than ten atoms.", "run_times": ["r²SCAN and HSE06 on the channel's crystal in our DFT code (8 atoms): 8 s on 16 vCPUs (Intel Xeon).", "melt, quench and vibrations of the glass with PET-MAD, 6 runs (115 atoms): 2,374 to 2,617 s each on 4 vCPUs (AMD EPYC).", "r²SCAN relaxation of the glass in our DFT code, 6 runs (115 atoms): 91 to 563 s each on 16 vCPUs (AMD EPYC, Intel Xeon).", "levels of the glass in our DFT code, once with HSE06 and twice with dielectric-dependent PBE0, 6 runs (115 atoms): 310 to 725 s each on 16 vCPUs (AMD EPYC, Intel Xeon).", "melt and quench of the insulator on the channel with PET-MAD, 10 runs (288 atoms): 724 to 2,003 s each on 16 vCPUs (AMD EPYC, Intel Xeon).", "r²SCAN relaxation of the stack in our DFT code, 10 runs (384 atoms): 183 to 628 s each on 16 vCPUs (AMD EPYC, Intel Xeon)."]}